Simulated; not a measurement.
{"formula": "Zr2B", "space_group": "R-3m", "property": "relaxed structure and formation energy", "method": {"name": "r²SCAN", "program": "dft", "known_error": "On alloys and other crystals with few anions or none in our tests, it missed measured formation enthalpies by 0.05 eV per atom and volumes by 1.5% on average. Its competing phases and elements may have used one too. Put on one zero, their energies agreed within 0.13 meV per atom in nine of ten, but about one magnetic run in fifty ended in another state."}, "notes": ["A learned potential took the relaxation's first steps, and DFT finished it. No distortion of lower symmetry was looked for, except any that an order of spins or orbitals brings, so the crystal may be unstable against one.", "The hull is built from a list of measured and predicted phases of these elements, in the same method. Most of those were relaxed by a learned potential and then loosely by DFT, which in a few left the potential's cell as it was.", "In our tests the cohesive energies of 22 transition metals missed by 0.4 eV per atom on average, and a compound carries its elements' errors in proportion.", "The states at the Fermi level are averaged over about 0.1 eV.", "A label such as Zr1 counts that element's sites, in the structure's order.", "Our list of phases has no other structure of this formula, so none was compared."], "values": {"formation_energy_eV_per_atom": -0.5, "energy_above_hull_meV_per_atom": 32, "cohesive_energy_eV_per_atom": 6.36, "band_gap_eV": 0.0, "states_at_fermi_level_per_eV_per_atom": 0.53, "unenhanced_sommerfeld_coefficient_mJ_per_K2_per_mol_of_atoms": 1.26, "density_g_per_cm3": 6.28, "volume_Å3_per_atom": 17.02, "magnetic_order": "none", "dimensions_of_bonding": 3, "is_polar": false, "nearest_neighbours_Å": {"B–B": 1.85, "Zr–B": 2.52, "Zr–Zr": 3.14}, "neighbours": {"Zr1": "6 B (3 at 2.52 and 3 at 2.53 Å) and 10 Zr (6 at 3.20, 3 at 3.32 and 1 at 3.44 Å)", "Zr2": "12 Zr (3 at 3.14, 6 at 3.20 and 3 at 3.32 Å) [anticuboctahedron]", "B": "3 B at 1.85 Å and 6 Zr (3 at 2.52 and 3 at 2.53 Å)"}, "lowest_mixture_of_other_formulas": [{"formula": "ZrB2", "space_group": "P6/mmm", "share_of_atoms": 0.5, "formation_energy_eV_per_atom": -1.063, "structure_is_from": "the Materials Project"}, {"formula": "Zr", "share_of_atoms": 0.5}], "energy_above_that_mixture_meV_per_atom": 32}, "structure": {"cell": {"a": 3.203, "c": 34.492}, "sites": [["Zr", "6c", 0, 0, 0.0499], ["Zr", "6c", 0, 0, 0.2035], ["B", "6c", 0, 0, 0.3335]], "relaxed_in": "r²SCAN", "before_relaxation": {"source": "a calculated one from the Alexandria database", "space_group": "R-3m", "cell": {"a": 3.208, "c": 34.494}, "sites": [["Zr", "6c", 0, 0, 0.05], ["Zr", "6c", 0, 0, 0.2036], ["B", "6c", 0, 0, 0.3335]]}}, "notes_on_the_results": {"notes": ["The formation energy is relative to ω-Zr (lower in r²SCAN than its usual form) and α-rhombohedral B.", "The relaxed crystal is itself among the listed phases, one from Alexandria.", "No lower state came from starting with parallel or opposed spins."]}, "run_times": {"relaxation_and_ground_state": ["The learned potential PET-MAD, first guess at the structure, which DFT may not use (6 atoms): 13 s on 4 vCPUs (AMD EPYC).", "r²SCAN single point, 12 runs: from 3 s (6 atoms, 98 k-points, spin-polarised) to 35 s (12 atoms, 200 k-points, spin-polarised, light settings) on 4 vCPUs, summing to 2.2 min.", "r²SCAN relaxation (6 atoms, 432 k-points, 6 steps): 12 s on 4 vCPUs (Intel Xeon).", "r²SCAN single point with band energies (6 atoms, 432 k-points, bands at 208 k-points): 23 s on 4 vCPUs (Intel Xeon Platinum 8259CL).", "Together these used 12 vCPU-minutes."]}}